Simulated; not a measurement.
{"formula": "HfZr3O8", "space_group": "I-42m", "property": "thermal expansion", "method": {"name": "the quasi-harmonic approximation to first order (Grüneisen's relation), by finite displacements in r²SCAN", "program": "The DFT code for the forces and stresses, with our own scripts for the phonons and their sums", "known_error": "In our test of r²SCAN on 31 insulators without moments, mostly simple and all bonded in three dimensions, which left out unsettled results, the mean coefficient near 300 K was typically 9% from the measured one, and nine in ten were within 20%."}, "notes": ["Wavevectors q are in the reciprocal axes of the conventional cell.", "The values leave out spin–orbit coupling.", "The remaining notes are on the crystal's structure and ground state.", "The gap in r²SCAN is typically 20 to 30% too narrow, by our tests."], "caution": "Some of these results are doubtful; see the notes after them.", "structure": {"cell": {"a": 5.084, "c": 10.444}, "sites": [["Hf", "2a", 0, 0, 0], ["Zr", "2b", 0, 0, 0.5], ["Zr", "4d", 0, 0.5, 0.25], ["O", "8i", 0.2487, 0.2487, 0.098], ["O", "8i", 0.2501, 0.2501, 0.8487]], "relaxed_in": "r²SCAN", "starting_structure": "an ordered model of a disordered alloy, made by putting other elements into a structure from the Materials Project or the Crystallography Open Database and relaxing it with the learned potential PET-OMat"}, "values": {"mean_linear_expansion_at_300_K_1e-6_per_K": null}, "ground_state": {"method": "r²SCAN", "program": "dft", "energy_above_hull_meV_per_atom": 32, "magnetic_order": "none"}, "notes_on_the_results": {"notes": ["The expansion isn't settled, since its modes vary too much over the zone: a set of wavevectors and a finer one give mean linear coefficients of 11.3 and 14.2 × 10⁻⁶/K, and differ by up to 3.9 along an axis. Also, at the wavevectors that were sampled some modes change so steeply with strain that by 300 K the terms which this first-order theory leaves out are large. The mode most at fault lies at 24 cm⁻¹, with 48% of its kinetic energy on Zr, and has a Grüneisen parameter of 23.2. Taken at face value it gives a mean linear coefficient of 14.2 × 10⁻⁶/K. The numbers that follow may be far off, and aren't counted as results. The phonons are frozen waves at 3 special wavevectors, in supercells of up to 48 atoms, with the crystal pulled and pushed by up to 0.8%. As a check, a set that samples the zone more coarsely (one special wavevector, in a supercell of 24 atoms) gives a mean coefficient of 11.3 × 10⁻⁶/K and a mean Grüneisen parameter of 2.17. Along an axis the two sets' coefficients differ by up to 3.9 × 10⁻⁶/K. Both sets were chosen by the learned potentials PET-OMAD and PET-MAD, which give 10.9 and 10.7 × 10⁻⁶/K for the mean coefficient, on structures that the potentials relaxed and DFT didn't.", "At 300 K the mean linear coefficient is 14.2 × 10⁻⁶/K: 11.7 across c and 19.4 along c. The mean coefficient is 12.8 at 200 K, 14.9 at 400 K, 15.3 at 500 K and 15.6 at 700 K. By 1000 K its length along an axis has changed by over 1.7%, beyond which this first-order theory isn't trusted. At face value, and if the crystal stays solid, it gives 15.8 at 1000 K, 15.9 at 1300 K and an average of 15.4 from 300 to 1000 K, which isn't counted as a result. The modes and the stiffness are kept as at 0 K, so above 300 K a real crystal's coefficient usually rises further than these do. At 100 K these wavevectors give 9.6, which may be far off, since they stand poorly for the lowest modes.", "At 300 K the coefficient is the mean Grüneisen parameter, 2.73, times the heat capacity, 2.78 J/(K cm³), over three times the bulk modulus, 178.4 GPa by Reuss's bound, all at the volume that zero-point motion gives at 0 K. The first two multiply to the thermal pressure coefficient, by which the pressure rises at fixed volume: 7.61 MPa/K. The full quasi-harmonic approximation, which lets the crystal soften as it swells, gives 20.1 × 10⁻⁶/K, which differs by over 15%, and so isn't counted as a result. In our test on alkali halides it was 30 to 60% above measurement in PBEsol, and 10 to 25% in r²SCAN, while the first-order value was within 10% in both. Here the full approximation takes each frequency as a straight line in the strain. In our test on seven cubic crystals, a fifth to a third of its rise over the first-order value came from that simplification.", "The lowest third of the modes, at 140 cm⁻¹ on average and with 48% of their kinetic energy on Zr, have a Grüneisen parameter of 4.58, and add 10.0 × 10⁻⁶/K to the mean coefficient. For the middle third (338 cm⁻¹, 74% on O) those are 1.70 and 3.1, and for the highest (602 cm⁻¹, 96% on O) 0.93 and 1.1. In the coarser set of wavevectors the parameters differ from these by up to 1.32, and the frequencies by up to 8%. Modes with a negative Grüneisen parameter cancel under 1% of what the rest adds. In the coarser set that share is 0%.", "If the cell were held, the thermal pressure would grow by 8.17 across c and 7.07 along c, in MPa/K. The compliances that turn that into strain, at the volume of 0 K, are S₁₁ + S₁₂ = 1.74, S₁₃ = −0.37 and S₃₃ = 3.59 per TPa.", "Zero-point motion changes the static crystal's volume by +0.71%, and warming to 300 K by a further +0.93%, which makes 11.43 Å³ per atom. That takes the bulk modulus from the static crystal's 184.5 GPa to 169.8. The heat capacity at 300 K is 19.0 J/(K·mol of atoms) at constant volume, and 19.7 at constant pressure.", "The calculated modes' frequencies follow, in cm⁻¹ at the volume of 0 K, with each one's Grüneisen parameter under an even pressure in brackets. At q = (0, 0, 1/2), which stands for 25.0% of the zone: 2 × 23 (24), 70 (14), 2 × 77 (15), 102 (9.76), 109 (4.04), 2 × 126 (2.26), 151 (−0.99), 168 (−0.93), 2 × 194 (0.71), 2 × 228 (2.77), 257 (2.53), 285 (0.98), 288 (0.50), 377 (−0.32), 2 × 412 (1.35), 2 × 428 (0.70), 2 × 462 (1.31), 2 × 525 (1.37), 567 (0.89), 588 (1.00), 595 (0.93), 637 (1.13), 2 × 646 (0.93), 649 (1.22), 708 (0.53), 711 (0.52). At q = (1/2, 0, 0), which stands for 50.0% of the zone: 67 (8.14), 76 (6.73), 84 (5.36), 88 (4.85), 140 (1.63), 159 (2.59), 182 (3.23), 184 (1.87), 196 (1.07), 202 (1.17), 208 (2.20), 216 (2.08), 218 (0.92), 223 (2.16), 239 (2.12), 253 (1.72), 305 (2.29), 332 (0.00), 353 (2.34), 356 (2.38), 367 (2.13), 411 (1.16), 458 (1.18), 460 (1.04), 482 (1.03), 483 (1.00), 518 (0.83), 561 (1.59), 572 (1.09), 584 (1.05), 589 (0.96), 612 (0.91), 698 (0.58), 699 (0.47), 702 (0.52), 728 (0.37). At q = (1/2, 1/2, 1/2), which stands for 25.0% of the zone: 2 × 89 (3.48), 112 (3.34), 112 (3.29), 119 (2.03), 2 × 156 (1.66), 160 (1.66), 2 × 233 (1.93), 239 (1.96), 249 (2.17), 2 × 305 (2.08), 308 (1.78), 309 (1.92), 2 × 321 (2.29), 324 (2.32), 326 (2.19), 2 × 410 (1.52), 414 (1.37), 415 (1.40), 2 × 546 (1.17), 546 (1.19), 548 (1.17), 559 (0.94), 559 (0.95), 2 × 566 (0.88), 2 × 685 (0.40), 687 (0.41), 692 (0.37).", "In DFT the crystal has no imaginary mode at the wavevectors that were calculated for these numbers, near the volume that zero-point motion gives it. It is stable throughout the zone in the learned potentials PET-OMAD, PET-MAD and PET-OMat, on structures that the potentials relaxed and DFT didn't. Left out are defects, melting and other changes of phase, and any anharmonicity beyond the modes' shift with strain.", "A separate calculation of its harmonic spectrum, by frozen waves, found no imaginary mode at its own wavevectors."]}, "run_times": {"this_property": ["The learned potential PET-OMAD, relaxation, and quasi-harmonic phonons in supercells (12-atom unit cell): 95 s on 4 vCPUs (AMD EPYC).", "The learned potential PET-MAD, relaxation, and quasi-harmonic phonons in supercells (12-atom unit cell): 2.2 min on 4 vCPUs (AMD EPYC).", "The learned potential PET-OMat, relaxation, and quasi-harmonic phonons in supercells (12-atom unit cell): 72 s on 4 vCPUs (AMD EPYC).", "r²SCAN single point, 90 runs: from 9 s (12 atoms, 144 k-points) to 48 s (24 atoms, 40 k-points) on 4 vCPUs (AMD EPYC), summing to 46 min.", "r²SCAN single point, 88 runs (48 atoms): from 24 s (20 k-points) to 44 s (24 k-points) on 16 vCPUs, summing to 47 min.", "Together these used 16 vCPU-hours."]}}